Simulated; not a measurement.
{"formula": "Au14GeSb", "space_group": "Amm2", "property": "Bader charges", "method": {"name": "r²SCAN, with Bader's analysis of the density", "program": "our DFT code", "known_error": "In our tests on over 100 crystals, our DFT code's and VASP's mean charges of an element differed by 0.01 e in the median, and by about 0.3 e at most, in perchlorates, where our DFT code's match a calculation with all the electrons."}, "notes": ["Sites are numbered by element in the order of the structure's list, and are given only where an element's atoms differ by 0.05 e or more.", "A Bader charge is not an oxidation state: in a salt it's usually smaller, and in an alloy it also counts how the atoms share the space.", "Our own script averages the atoms' charges, and gives any maximum of the density on a bond between two like atoms of a non-metal or metalloid to those atoms.", "Electrons between the atoms, as in an electride, count as an atom's unless the density has a maximum there.", "The values leave out spin–orbit coupling."], "structure": {"cell": {"a": 9.628, "b": 5.926, "c": 10.124}, "sites": [["Au", "2a", 0, 0, 0.0009], ["Au", "2a", 0, 0, 0.5], ["Au", "4c", 0.2452, 0, 0.6684], ["Au", "4c", 0.2513, 0, 0.1671], ["Au", "4d", 0, 0.2476, 0.2488], ["Au", "4e", 0.5, 0.246, 0.7496], ["Au", "8f", 0.2458, 0.2471, 0.9171], ["Ge", "2b", 0.5, 0, 0.0073], ["Sb", "2b", 0.5, 0, 0.4963]], "relaxed_in": "r²SCAN", "starting_structure": "a calculated one from the Alexandria database"}, "values": {"mean_charges_e": {"Au": -0.07, "Ge": 0.38, "Sb": 0.56}, "charges_of_unlike_sites_e": {"Au1": 0.0, "Au2": 0.0, "Au3": -0.05, "Au4": -0.04, "Au5": -0.01, "Au6": -0.2, "Au7": -0.09}, "mean_basin_volumes_Å3": {"Au": 18.2, "Ge": 15.7, "Sb": 18.7}}, "ground_state": {"method": "r²SCAN", "program": "our DFT code", "energy_above_hull_meV_per_atom": 84, "magnetic_order": "none"}, "run_times": {"this_property": ["Our DFT code, r²SCAN single point with Bader charges (16 atoms, 864 k-points): 2.1 min on 16 vCPUs (Intel Xeon)."]}}